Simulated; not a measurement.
{"formula": "Sc2RuSi2", "space_group": "C2/m", "property": "phonon spectrum", "method": {"name": "harmonic phonons by finite displacements in r²SCAN", "program": "The DFT code for the forces and phonopy 4.13 for the interpolation, with our own scripts for the force constants and sums", "known_error": "In our tests on crystals that r²SCAN makes metals without moments, the entropy at 298 K was typically 2% from the measured one and at worst 13% too low (13 crystals), the highest optical frequency at Γ, without any longitudinal shift, typically 4% and at worst 14% (14), and the zone's boundary wasn't tested."}, "notes": ["The force constants are from frozen waves at 14 distinct wavevectors, on a superlattice that is at least 16 Å across.", "The electrons are smeared by 0.15 eV, which weakens any anomaly that comes from the Fermi surface.", "The sums over the modes are given whether or not the crystal survives to each temperature, and leave out anharmonicity, thermal expansion and the electrons' part.", "The k-points can move a metal's low modes far: in our tests a denser mesh raised one by half in one metal, and made a large imaginary one real in another.", "An instability that the Fermi surface causes between the calculated wavevectors could be missed, as could a weak one to a uniform strain.", "The Debye temperature is that of a Debye spectrum with the same mean frequency, and can lie far from the usual one, which rests on the sound waves.", "The dispersion's lines are in the reciprocal axes of the conventional cell, and run from Γ up to the wave that doubles the primitive cell. A point with * is interpolated, which is least sure for the lowest branches, and can make a real mode imaginary.", "Wavevectors q are in the reciprocal axes of the conventional cell."], "structure": {"cell": {"a": 10.064, "b": 4.072, "c": 9.494, "beta": 118.15}, "sites": [["Sc", "4i", 0.0038, 0, 0.1759], ["Sc", "4i", 0.1824, 0, 0.6081], ["Ru", "4i", 0.27, 0, 0.129], ["Si", "4i", 0.36, 0, 0.9358], ["Si", "4i", 0.4889, 0, 0.622]], "relaxed_in": "r²SCAN", "starting_structure": "a calculated one from the Materials Project"}, "values": {"has_imaginary_modes": false, "highest_frequency_cm-1": 439, "optical_frequencies_at_gamma_cm-1": [122, 124, 155, 156, 167, 177, 184, 186, 199, 204, 204, 207, 213, 214, 241, 262, 300, 303, 305, 308, 324, 342, 345, 394, 403, 416, 421], "frequencies_at_zone_boundary_cm-1": {"q = (0, 0, 1/2)": [60, 61, 91, 97, 117, 145, 159, 168, 174, 177, 181, 193, 196, 206, 211, 214, 215, 218, 280, 291, 300, 310, 318, 327, 342, 342, 396, 401, 415, 421], "q = (1, 0, 1/2)": [93, 94, 118, 141, 146, 152, 158, 161, 174, 180, 184, 184, 189, 202, 206, 206, 231, 237, 267, 296, 299, 312, 317, 326, 343, 348, 386, 400, 416, 420], "q = (1, 0, 0)": [94, 124, 125, 137, 142, 147, 157, 165, 165, 180, 181, 187, 195, 198, 201, 213, 223, 243, 259, 297, 302, 308, 318, 322, 343, 352, 387, 404, 416, 420], "q = (1/2, 1/2, 0)": [112, 118, 138, 148, 154, 156, 160, 169, 172, 178, 183, 188, 194, 203, 211, 215, 219, 230, 261, 292, 312, 312, 317, 323, 342, 344, 374, 393, 420, 439], "q = (1/2, 1/2, 1/2)": [113, 120, 145, 145, 148, 150, 163, 167, 170, 178, 182, 193, 196, 200, 211, 215, 218, 231, 261, 292, 312, 314, 316, 318, 344, 345, 376, 393, 421, 437]}, "dispersion_cm-1": {"(ζ, 0, 0)": {"ζ = 0": [0, 0, 0, 122, 124, 155, 156, 167, 177, 184, 186, 199, 204, 204, 207, 213, 214, 241, 262, 300, 303, 305, 308, 324, 342, 345, 394, 403, 416, 421], "ζ = 1/2": [77, 77, 109, 125, 127, 136, 155, 158, 180, 183, 185, 196, 196, 203, 203, 208, 224, 242, 263, 296, 301, 309, 315, 327, 337, 353, 392, 399, 416, 420], "ζ = 1": [94, 124, 125, 137, 142, 147, 157, 165, 165, 180, 181, 187, 195, 198, 201, 213, 223, 243, 259, 297, 302, 308, 318, 322, 343, 352, 387, 404, 416, 420]}, "(0, ζ, 0)": {"ζ = 0": [0, 0, 0, 122, 124, 155, 156, 167, 177, 184, 186, 199, 204, 204, 207, 213, 214, 241, 262, 300, 303, 305, 308, 324, 342, 345, 394, 403, 416, 421], "ζ = 1/2": [118, 128, 142, 145, 150, 155, 158, 158, 169, 182, 183, 188, 198, 202, 209, 210, 218, 234, 261, 291, 312, 315, 316, 322, 343, 344, 373, 393, 423, 436], "ζ = 1": [94, 124, 125, 137, 142, 147, 157, 165, 165, 180, 181, 187, 195, 198, 201, 213, 223, 243, 259, 297, 302, 308, 318, 322, 343, 352, 387, 404, 416, 420]}, "(0, 0, ζ)": {"ζ = 0": [0, 0, 0, 122, 124, 155, 156, 167, 177, 184, 186, 199, 204, 204, 207, 213, 214, 241, 262, 300, 303, 305, 308, 324, 342, 345, 394, 403, 416, 421], "ζ = 1/4*": [37, 38, 70, 109, 113, 157, 160, 163, 177, 181, 190, 191, 199, 205, 208, 213, 218, 227, 271, 296, 301, 309, 313, 325, 341, 344, 395, 402, 415, 421], "ζ = 1/2": [60, 61, 91, 97, 117, 145, 159, 168, 174, 177, 181, 193, 196, 206, 211, 214, 215, 218, 280, 291, 300, 310, 318, 327, 342, 342, 396, 401, 415, 421]}}, "density_of_states": {"bin_width_cm-1": 25, "percent_of_modes": [0, 0, 1, 2, 6, 7, 12, 15, 13, 3, 3, 4, 13, 6, 1, 6, 5, 2]}, "mean_frequency_cm-1": 240, "mean_frequency_by_element_cm-1": {"Sc": 197, "Ru": 181, "Si": 313}, "debye_temperature_of_the_mean_frequency_K": 460, "widest_gap_cm-1": 19, "branch_groups": [{"branches": 18, "range_cm-1": [0, 244], "kinetic_energy_percent": {"Sc": 59, "Ru": 29, "Si": 12}}, {"branches": 1, "range_cm-1": [256, 280], "kinetic_energy_percent": {"Si": 61, "Sc": 38}}, {"branches": 7, "range_cm-1": [291, 354], "kinetic_energy_percent": {"Si": 80, "Sc": 13}}, {"branches": 2, "range_cm-1": [373, 404], "kinetic_energy_percent": {"Si": 92}}, {"branches": 2, "range_cm-1": [415, 439], "kinetic_energy_percent": {"Si": 88}}], "zero_point_energy_meV_per_atom": 44.6, "vibrational_free_energy_meV_per_atom": {"50 K": 45, "100 K": 43, "200 K": 31, "298 K": 10, "600 K": -97, "1000 K": -296}, "vibrational_entropy_J_per_K_mol_atoms": {"50 K": 1.1, "100 K": 5.9, "200 K": 16.6, "298 K": 24.9, "600 K": 41.3, "1000 K": 53.7}, "isochoric_heat_capacity_J_per_K_mol_atoms": {"50 K": 3.3, "100 K": 11.1, "200 K": 19.3, "298 K": 22.1, "600 K": 24.2, "1000 K": 24.7}, "isochoric_specific_heat_at_298_K_J_per_g_K": 0.446, "mean_on_site_force_constant_N_per_m": {"Sc": 110, "Ru": 231, "Si": 175}, "rms_displacement_along_one_axis_at_298_K_Å": {"Sc": 0.077, "Ru": 0.062, "Si": 0.072}, "rms_displacement_along_one_axis_at_0_K_Å": {"Sc": 0.046, "Ru": 0.033, "Si": 0.047}, "rms_displacement_by_axis_at_298_K_Å": {"Sc": {"a": 0.078, "b": 0.079, "c": 0.074}, "Ru": {"a": 0.066, "b": 0.059, "c": 0.064}, "Si": {"a": 0.075, "b": 0.068, "c": 0.071}}}, "ground_state": {"method": "r²SCAN", "program": "dft", "energy_above_hull_meV_per_atom": 2, "magnetic_order": "none"}, "notes_on_the_results": {"notes": ["The zone's boundary is listed only where a wave doubles the cell. The softest mode there has 66% of its kinetic energy on Ru, 19% on Si and 15% on Sc, and moves the atoms mostly along a."]}, "run_times": {"this_property": ["r²SCAN single point, 179 runs: from 13 s (10 atoms, 512 k-points) to 2.6 min (40 atoms, 128 k-points) on 16 vCPUs, summing to 3.5 h.", "phonopy, phonon spectrum and thermal properties from given force constants (10 atoms): 2 s on 4 vCPUs (Intel Xeon).", "phonopy, phonon density of states from given force constants (10 atoms): 2 s on 4 vCPUs (Intel Xeon).", "phonopy, phonon dispersion from given force constants (10 atoms): 1 s on 4 vCPUs (Intel Xeon).", "Together these used 55 vCPU-hours."]}}